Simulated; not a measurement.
{"material": "amorphous SiO₂/largely crystalline HfO₂ with an oxide layer of 75% Be and 25% Ge", "family": "dipole layers between amorphous silica and largely crystalline hafnia", "design": {"dopant": "Be", "codopant": "Ge", "share": 25}, "added_cations_1e14_per_cm2": {"Be": 5.44, "Ge": 1.81}, "method": "Learned potentials made this structure. NEP89 quenched the two films, and PET-MAD relaxed them, and then, with every mass set to 25 u, melted the middle of the stack at 5000 K, held it at 3200 K for 4.5 ps, cooled it to 1400 K in 9 ps and then to 100 K, and relaxed it. r²SCAN at 500 eV (PAW, Γ point, dipole correction) then relaxed it for up to 12 steps, towards 0.12 eV/Å. Atoms tagged 0 stayed where the potentials put them, and those tagged 2 moved as one body. The undoped stacks' and crystalline oxides' values were calculated beforehand in the DFT code, with the same PAW files. A threshold shift is the vacuum step of a blank, which is the same stack with a layer of HfO₂, less this stack's.", "check_against_measurements": "This method missed its check: for six elements, differences between mean shifts were 0.32 V off, where 0.25 was allowed and predicting no change gives 0.44. That supports a large change's direction, and not its size. The other quantities are unchecked. No measured shift was compared for Be. No measured shift was compared for Ge.", "limits": "There is no silicon channel, gate metal or fixed charge, and the layer was put at the interface by hand. The potentials have no explicit long-range electrostatics. PET-MAD's energies favour large dipoles more than r²SCAN's do, so it probably exaggerates differences between layers. The slab's free faces can set its gap. The melt's height is fixed by an assumed volume for each oxide, which the added thickness mostly repeats.", "note": "This is one small glass. Its step scatters from glass to glass by 0.6 to 1.2 V, depending on the layer, so only the mean of many is a prediction. A state's shares are as the DFT code divides it among the atoms, and another division would give other shares.", "zero_of_the_shifts": "The blank only adds HfO₂ to HfO₂, which should shift nothing, yet its vacuum step lies 0.26 ± 0.05 V from that of the stack with no layer, for an unknown cause. So the zero of these shifts is unsure by about that much, and those from the blank were mostly more negative than the measured ones.", "threshold_shift_of_all_cells_V": {"mean": 0.095, "standard_error": 0.079, "cells": 124, "mean_from_the_stack_with_no_layer": 0.355}, "r2SCAN": {"vacuum_step_hafnia_less_silica_eV": -1.182, "slab_gap_eV": 4.01, "highest_filled_state_shares": {"Si": 0.0, "O": 0.95, "Hf": 0.04, "Be": 0.0, "Ge": 0.0}, "lowest_empty_state_shares": {"Si": 0.03, "O": 0.54, "Hf": 0.25, "Be": 0.03, "Ge": 0.15}, "threshold_shift_V": -0.361, "largest_force_left_eV_per_angstrom": 0.104, "dopants": {"Be": {"effective_coordination_number": 2.88, "oxygen_bond_angstrom": 1.557, "share_of_its_oxygens_on_Si": 0.36, "share_of_its_oxygens_on_Hf": 0.64}, "Ge": {"effective_coordination_number": 3.91, "oxygen_bond_angstrom": 1.759, "share_of_its_oxygens_on_Si": 0.25, "share_of_its_oxygens_on_Hf": 0.62}}, "Si_O_Si_bridges": 42, "oxygens_on_one_Si": 12, "O_O_bonds": 0}, "structure_from_the_learned_potentials": {"cell_angstrom": [10.5, 10.5, 28.0], "elements": "Si O Si Si Si O O O O Si O O Si O O O O O Si O O Si O O Si Si O Si O Si O O O O Si O O Si O Si O O O Si Si O Si Si Si O Si O O O Si O O O O O O O O Si O O O O O Si O O Hf O Hf O O O O O O Hf O O O Hf Hf O Hf O O Hf Hf Hf O O Hf O Hf O O Hf Hf Hf O Hf O O O Hf O O Hf Hf Hf O O O O O O Hf O O Hf O O O O O O O O O O Hf O O Hf Hf O O O O Be Ge O Be O O Be Be O O Ge Be O O O Be O O", "tags": "000010011100010000011100110110011101101110000110110000111001101111001000221212122212212122222111211121122122221122122121122111222221111112111111111111111111111111", "positions_angstrom": [[8.664, 9.329, 6.274], [10.185, 8.838, 6.213], [7.684, 6.596, 6.127], [7.259, 2.282, 8.553], [6.896, 7.889, 11.622], [2.057, 10.131, 6.195], [5.978, 1.662, 7.76], [10.128, 1.67, 14.465], [3.115, 6.287, 12.16], [2.835, 2.389, 9.084], [9.453, 3.037, 5.281], [3.985, 9.291, 7.671], [4.941, 5.082, 6.301], [9.697, 9.958, 9.843], [10.035, 4.465, 7.53], [1.264, 8.725, 8.259], [8.048, 9.364, 7.794], [1.68, 3.224, 8.327], [7.469, 8.053, 8.594], [1.966, 8.586, 12.774], [3.614, 7.343, 9.682], [2.525, 9.886, 13.588], [6.226, 5.941, 5.784], [8.746, 0.332, 5.664], [5.238, 4.326, 9.187], [4.18, 6.514, 10.971], [8.416, 2.32, 7.438], [9.246, 0.825, 10.586], [4.232, 3.117, 9.115], [5.539, 1.998, 6.214], [4.389, 0.881, 5.943], [8.968, 5.62, 10.829], [0.192, 7.634, 10.284], [7.998, 1.514, 9.812], [3.386, 0.126, 6.985], [2.591, 2.012, 10.633], [0.773, 5.044, 9.982], [2.026, 5.938, 6.148], [8.65, 0.808, 12.151], [1.884, 6.976, 12.98], [6.748, 3.7, 9.181], [6.88, 1.986, 5.291], [7.811, 8.13, 5.526], [4.512, 8.522, 8.972], [0.859, 4.606, 8.444], [0.128, 1.613, 10.871], [1.58, 0.927, 11.217], [1.22, 8.806, 6.638], [9.824, 2.936, 15.479], [4.91, 5.13, 10.539], [9.922, 4.499, 5.901], [8.8, 5.603, 5.505], [1.813, 5.718, 7.749], [5.887, 7.891, 8.453], [10.459, 6.139, 10.867], [9.742, 4.312, 14.673], [5.396, 7.331, 11.607], [4.932, 5.23, 7.904], [3.539, 5.602, 5.682], [1.663, 9.992, 10.46], [1.877, 0.661, 12.788], [0.9, 5.006, 5.384], [4.904, 9.629, 10.099], [0.586, 9.061, 9.69], [7.7, 8.029, 10.216], [6.648, 9.37, 12.251], [4.967, 3.49, 5.99], [1.839, 7.519, 5.895], [7.598, 6.782, 12.66], [8.409, 1.913, 5.867], [7.998, 6.759, 7.742], [3.024, 1.074, 8.228], [6.159, 5.232, 21.194], [7.27, 3.482, 20.903], [7.29, 1.865, 17.522], [9.992, 10.479, 20.706], [7.865, 4.026, 12.725], [7.601, 1.733, 22.717], [8.49, 8.502, 18.796], [4.792, 1.729, 22.669], [9.991, 3.475, 20.701], [3.494, 10.479, 22.292], [0.401, 2.884, 16.725], [2.022, 10.478, 20.9], [7.272, 10.484, 20.904], [1.946, 1.128, 17.494], [0.907, 1.729, 21.183], [5.867, 5.149, 19.174], [0.909, 8.729, 21.185], [2.35, 8.73, 22.715], [2.35, 1.732, 22.708], [8.746, 3.479, 22.29], [0.909, 5.228, 21.184], [10.088, 3.681, 18.553], [0.774, 5.233, 19.113], [0.32, 10.267, 16.987], [6.16, 8.733, 21.192], [0.515, 8.761, 19.125], [10.022, 6.946, 18.474], [5.534, 9.788, 16.235], [4.743, 10.482, 20.709], [4.973, 6.868, 18.583], [2.833, 6.287, 16.36], [8.746, 10.481, 22.292], [7.603, 5.23, 22.719], [0.45, 8.638, 15.753], [10.044, 1.73, 22.662], [4.793, 5.231, 22.668], [2.021, 6.979, 20.901], [6.156, 1.732, 21.193], [5.832, 1.866, 18.981], [0.865, 1.538, 19.044], [3.495, 6.978, 22.293], [3.492, 3.479, 22.292], [9.613, 10.228, 18.673], [9.989, 6.978, 20.702], [4.793, 8.729, 22.665], [1.06, 7.084, 17.04], [2.35, 5.229, 22.714], [2.069, 9.861, 15.149], [7.412, 0.724, 14.273], [8.749, 6.98, 22.293], [7.603, 8.736, 22.719], [8.796, 1.988, 18.737], [4.632, 3.584, 18.566], [3.816, 7.844, 17.001], [4.742, 6.98, 20.709], [10.044, 5.227, 22.658], [4.742, 3.479, 20.71], [2.022, 3.481, 20.897], [10.045, 8.724, 22.661], [5.723, 1.27, 11.73], [5.556, 8.884, 18.976], [7.943, 0.016, 17.303], [3.507, 10.355, 18.011], [7.339, 8.527, 17.027], [6.939, 8.121, 14.848], [7.271, 6.983, 20.909], [6.871, 2.239, 12.864], [5.959, 9.74, 14.272], [3.13, 2.646, 17.67], [9.224, 7.888, 16.52], [7.118, 5.331, 14.84], [3.589, 5.397, 18.025], [5.592, 10.322, 11.222], [5.686, 4.338, 15.336], [5.865, 3.486, 16.89], [8.336, 4.513, 14.184], [5.662, 3.013, 14.184], [8.315, 2.728, 16.049], [7.18, 6.77, 14.199], [4.59, 10.127, 19.162], [0.555, 6.268, 12.386], [8.985, 5.187, 18.098], [9.161, 0.381, 13.837], [4.235, 9.362, 16.99], [4.247, 5.288, 15.29], [4.145, 9.893, 13.567], [9.786, 9.343, 14.181], [8.086, 5.375, 11.967], [6.406, 6.873, 17.305], [1.834, 6.897, 14.612]]}, "structure_after_r2SCAN": {"cell_angstrom": [10.5, 10.5, 28.0], "elements": "Si O Si Si Si O O O O Si O O Si O O O O O Si O O Si O O Si Si O Si O Si O O O O Si O O Si O Si O O O Si Si O Si Si Si O Si O O O Si O O O O O O O O Si O O O O O Si O O Hf O Hf O O O O O O Hf O O O Hf Hf O Hf O O Hf Hf Hf O O Hf O Hf O O Hf Hf Hf O Hf O O O Hf O O Hf Hf Hf O O O O O O Hf O O Hf O O O O O O O O O O Hf O O Hf Hf O O O O Be Ge O Be O O Be Be O O Ge Be O O O Be O O", "tags": "000010011100010000011100110110011101101110000110110000111001101111001000221212122212212122222111211121122122221122122121122111222221111112111111111111111111111111", "positions_angstrom": [[8.664, 9.329, 6.274], [10.185, 8.838, 6.213], [7.684, 6.596, 6.127], [7.259, 2.282, 8.553], [6.838, 7.851, 11.61], [2.057, 10.131, 6.195], [5.978, 1.662, 7.76], [9.944, 1.556, 14.386], [2.996, 6.28, 12.076], [2.822, 2.379, 9.094], [9.453, 3.037, 5.281], [3.985, 9.291, 7.671], [4.941, 5.082, 6.301], [9.669, 9.941, 9.806], [10.035, 4.465, 7.53], [1.264, 8.725, 8.259], [8.048, 9.364, 7.794], [1.68, 3.224, 8.327], [7.469, 8.053, 8.594], [1.788, 8.545, 12.723], [3.597, 7.336, 9.645], [2.367, 9.819, 13.562], [6.226, 5.941, 5.784], [8.746, 0.332, 5.664], [5.223, 4.318, 9.184], [4.122, 6.504, 10.943], [8.416, 2.32, 7.438], [9.199, 0.787, 10.568], [4.219, 3.106, 9.139], [5.539, 1.998, 6.214], [4.389, 0.881, 5.943], [8.87, 5.589, 10.743], [0.132, 7.607, 10.232], [7.962, 1.493, 9.8], [3.386, 0.126, 6.985], [2.539, 1.99, 10.633], [0.726, 5.028, 9.975], [2.026, 5.938, 6.148], [8.556, 0.706, 12.096], [1.749, 6.934, 12.898], [6.738, 3.701, 9.175], [6.88, 1.986, 5.291], [7.811, 8.13, 5.526], [4.512, 8.522, 8.972], [0.859, 4.606, 8.444], [0.063, 1.597, 10.869], [1.514, 0.915, 11.216], [1.22, 8.806, 6.638], [9.614, 2.817, 15.394], [4.875, 5.126, 10.53], [9.922, 4.499, 5.901], [8.8, 5.603, 5.505], [1.813, 5.718, 7.749], [5.887, 7.891, 8.453], [10.357, 6.116, 10.808], [9.579, 4.215, 14.624], [5.329, 7.304, 11.617], [4.932, 5.23, 7.904], [3.539, 5.602, 5.682], [1.618, 9.979, 10.46], [1.773, 0.633, 12.788], [0.9, 5.006, 5.384], [4.878, 9.607, 10.102], [0.555, 9.044, 9.677], [7.668, 8.02, 10.221], [6.568, 9.325, 12.24], [4.967, 3.49, 5.99], [1.839, 7.519, 5.895], [7.531, 6.721, 12.625], [8.409, 1.913, 5.867], [7.998, 6.759, 7.742], [3.024, 1.074, 8.228], [5.84, 5.057, 21.061], [6.952, 3.307, 20.77], [7.023, 1.703, 17.375], [9.673, 10.304, 20.573], [7.766, 3.984, 12.652], [7.283, 1.558, 22.584], [8.203, 8.342, 18.689], [4.474, 1.554, 22.536], [9.672, 3.3, 20.568], [3.176, 10.304, 22.159], [0.162, 2.734, 16.65], [1.704, 10.303, 20.767], [6.954, 10.309, 20.771], [1.674, 0.965, 17.358], [0.589, 1.554, 21.05], [5.581, 4.976, 19.043], [0.59, 8.554, 21.052], [2.032, 8.555, 22.582], [2.031, 1.557, 22.576], [8.428, 3.304, 22.157], [0.59, 5.053, 21.051], [9.78, 3.529, 18.431], [0.478, 5.066, 18.976], [0.036, 10.125, 16.852], [5.841, 8.558, 21.059], [0.227, 8.591, 18.978], [9.746, 6.773, 18.335], [5.26, 9.654, 16.158], [4.424, 10.307, 20.576], [4.696, 6.693, 18.453], [2.592, 6.125, 16.244], [8.428, 10.306, 22.159], [7.285, 5.055, 22.586], [0.216, 8.487, 15.673], [9.726, 1.555, 22.529], [4.475, 5.056, 22.535], [1.702, 6.804, 20.768], [5.838, 1.557, 21.06], [5.56, 1.69, 18.835], [0.581, 1.336, 18.912], [3.177, 6.803, 22.16], [3.174, 3.304, 22.159], [9.338, 10.077, 18.537], [9.671, 6.803, 20.569], [4.474, 8.554, 22.532], [0.801, 6.897, 16.906], [2.031, 5.054, 22.581], [1.891, 9.764, 15.119], [7.247, 0.629, 14.216], [8.43, 6.804, 22.16], [7.284, 8.56, 22.586], [8.503, 1.827, 18.604], [4.365, 3.408, 18.433], [3.541, 7.693, 16.891], [4.423, 6.805, 20.576], [9.726, 5.052, 22.526], [4.423, 3.304, 20.577], [1.703, 3.306, 20.764], [9.726, 8.55, 22.528], [5.624, 1.229, 11.694], [5.288, 8.715, 18.849], [7.691, -0.139, 17.152], [3.229, 10.187, 17.9], [7.056, 8.371, 16.963], [6.733, 8.023, 14.776], [6.952, 6.808, 20.776], [6.781, 2.185, 12.808], [5.784, 9.66, 14.231], [2.869, 2.469, 17.534], [8.982, 7.751, 16.428], [6.954, 5.25, 14.772], [3.323, 5.215, 17.893], [5.559, 10.274, 11.232], [5.509, 4.261, 15.248], [5.617, 3.34, 16.768], [8.177, 4.444, 14.131], [5.536, 2.954, 14.077], [8.091, 2.616, 15.931], [7.033, 6.683, 14.141], [4.31, 9.957, 19.032], [0.415, 6.223, 12.334], [8.685, 5.028, 17.961], [8.986, 0.252, 13.78], [3.929, 9.216, 16.857], [4.065, 5.197, 15.174], [3.984, 9.798, 13.501], [9.607, 9.202, 14.078], [8.007, 5.324, 11.901], [6.127, 6.699, 17.172], [1.685, 6.809, 14.513]]}, "run_times": ["melt and quench of 2 cells with the learned potential PET-MAD, 64 runs (162 atoms): 2,275 to 5,627 s each on 4 vCPUs (AMD EPYC, Intel Xeon).", "r²SCAN relaxation, 128 runs (162 atoms): 109 to 960 s each on 16 vCPUs (AMD EPYC, Intel Xeon).", "HSE06 single point, 4 runs (162 atoms): 334 to 816 s each on 16 vCPUs (AMD EPYC, Intel Xeon)."]}